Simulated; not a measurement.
{"material": "GaAs₀.₀₆₂₅P₀.₇₅Sb₀.₁₈₇₅/Ge on Ge(110)", "family": "junctions between semiconductors of different families", "design": {"substrate": "Ge", "face": "110", "first": "GaAs0.0625P0.75Sb0.1875", "second": "Ge"}, "junction": "GaAs₀.₀₆₂₅P₀.₇₅Sb₀.₁₈₇₅/Ge on Ge(110)", "substrate": "Ge", "face": "110", "method": "VASP. Each layer is strained to the substrate's lattice and relaxed in r²SCAN+rVV10. Its band edges are HSE06's, plus the shift that spin–orbit coupling gives the valence edge in r²SCAN. A superlattice of the two, relaxed in r²SCAN, lines them up. An alloy's conduction edge is the centre of its lowest unfolded valley. Its valence edge comes from the centre of its cell's three top levels, split again by the standard three-band formula, with its parents' calculated splitting under this strain and the cell's own strength of spin–orbit coupling.", "check_against_measurements": {"summary": "Against 14 measured junctions between families, the barrier for holes missed by 0.38 eV on average and by up to 0.75. Ten have germanium or its tin alloy as one side, six of them from one laboratory, and all ten steps came out too large in size. Only two join a III–V to a II–VI, and both came out about 0.2 eV too small. The other two, with silicon and copper chloride, came out 0.6 eV too small, and silicon-rich layers were left out of these rules after that was seen. Ten were measured on (001), where the offset depends on the interface's make-up, and all were calculated on (110). Barriers for electrons missed by 0.34 on average, their changes were no better than predicting none, and the gaps weren't scored.", "properties": {"barrier for holes": {"bar": "missed, with values 0.38 eV off on average against a bar of 0.34, though its error in a change is 0.17 where predicting no change has 0.49", "least_change_taken_as_resolved": "0.65 eV"}}, "failed": {"barrier for electrons": "an error in a change of 0.34 eV, against a bar of 0.17 and 0.33 for predicting no change"}}, "limits": "The atoms are at rest and the interfaces abrupt. Each layer is taken as coherent and uniform, whether or not it could be grown so. This method's gaps are mostly too small, by up to about 0.3 eV in cubic III–V compounds, 0.5 in cubic II–VI ones and 0.9 in ZnO, so it can close a narrow gap that is really open. Real interfaces between families mix and dope each other, which is left out. Against the centre of the top levels in cells of 256 atoms, in r²SCAN without spin–orbit coupling, an alloy's valence edge was mostly within 0.04 eV, but up to 0.12 too low in alloys of very unlike anions, whose highest, partly localised level lay up to 0.18 above it. The small cell also mixes the valleys, so the conduction edge can lie 0.3 eV above the cell's lowest level, and is then uncertain by about 0.1.", "definition": "A barrier is the step in energy that a carrier meets in passing from the first layer into the second, as the mean of the superlattice's two interfaces. For electrons it is the second layer's conduction edge less the first's, and for holes the first layer's valence edge less the second's.", "barriers_eV": {"HSE06": {"electrons": -0.253, "holes": -0.542}, "HSE06 with spin–orbit coupling": {"electrons": -0.253, "holes": -0.57}}, "alignment_as_calculated": "of type I, with both carriers in the second layer, though its smaller barrier is near enough to zero for the method's error to change the type", "first_layer": {"material": "GaAs0.0625P0.75Sb0.1875", "cell": "one special quasirandom structure of 32 atoms", "unstrained_a_by_Vegards_law_A": 5.575, "mean_strain_in_plane_percent": 1.35, "strain_along_growth_axis_percent": -0.65, "mean_tensile_stress_in_plane_GPa": 2.4, "mean_bond_lengths_A": {"Ga–As": 2.46, "Ga–P": 2.393, "Ga–Sb": 2.584}, "band_gap_eV": {"HSE06": 1.606, "HSE06 with spin–orbit coupling": 1.539}, "HSE06_valleys_above_conduction_edge_eV": {"L": [0.01, 0.0, 0.22, 0.22], "Γ": [0.05], "Δ": [0.14, 0.15, 0.1], "X": [0.23, 0.23, 0.11]}, "splitting_of_top_two_valence_bands_from_its_parents_under_this_strain_eV": 0.108, "small_cells_own_highest_level_above_the_valence_edge_eV": 0.1, "structure_before_relaxing": {"cell_A": [[7.99, 0.0, 0.0], [0.0, 11.3, 0.0], [0.0, 0.0, 7.821]], "symbols": ["Ga", "P", "Ga", "As", "Ga", "Sb", "Ga", "P", "Ga", "P", "Ga", "P", "Ga", "Sb", "Ga", "P", "Ga", "P", "Ga", "P", "Ga", "Sb", "Ga", "P", "Ga", "P", "Ga", "P", "Ga", "P", "Ga", "P"], "positions_A": [[0.0, 0.0, 0.978], [0.0, 1.412, 2.933], [1.998, 2.825, 2.933], [1.998, 4.238, 0.978], [0.0, 0.0, 4.888], [0.0, 1.412, 6.844], [1.998, 2.825, 6.844], [1.998, 4.238, 4.888], [0.0, 5.65, 0.978], [0.0, 7.062, 2.933], [1.998, 8.475, 2.933], [1.998, 9.888, 0.978], [0.0, 5.65, 4.888], [0.0, 7.062, 6.844], [1.998, 8.475, 6.844], [1.998, 9.888, 4.888], [3.995, 0.0, 0.978], [3.995, 1.412, 2.933], [5.993, 2.825, 2.933], [5.993, 4.238, 0.978], [3.995, 0.0, 4.888], [3.995, 1.412, 6.844], [5.993, 2.825, 6.844], [5.993, 4.238, 4.888], [3.995, 5.65, 0.978], [3.995, 7.062, 2.933], [5.993, 8.475, 2.933], [5.993, 9.888, 0.978], [3.995, 5.65, 4.888], [3.995, 7.062, 6.844], [5.993, 8.475, 6.844], [5.993, 9.888, 4.888]]}, "structure_after_relaxing": {"cell_A": [[7.99, 0.0, 0.0], [0.0, 11.3, 0.0], [0.0, 0.0, 7.833]], "symbols": ["Ga", "P", "Ga", "As", "Ga", "Sb", "Ga", "P", "Ga", "P", "Ga", "P", "Ga", "Sb", "Ga", "P", "Ga", "P", "Ga", "P", "Ga", "Sb", "Ga", "P", "Ga", "P", "Ga", "P", "Ga", "P", "Ga", "P"], "positions_A": [[0.001, -0.116, 1.106], [-0.008, 1.387, 2.947], [2.017, 2.739, 2.975], [2.018, 4.282, 1.048], [-0.006, -0.125, 4.774], [-0.009, 1.419, 6.85], [1.997, 3.02, 6.8], [2.018, 4.282, 4.812], [-0.049, 5.603, 1.134], [-0.008, 7.079, 2.947], [2.003, 8.404, 2.938], [2.022, 9.854, 1.045], [-0.001, 5.569, 4.744], [-0.005, 7.076, 6.848], [2.123, 8.566, 6.855], [2.022, 9.853, 4.833], [3.995, -0.087, 1.133], [4.001, 1.399, 2.947], [5.97, 2.779, 2.942], [5.968, 4.281, 1.053], [4.002, -0.098, 4.746], [4.003, 1.415, 6.849], [5.992, 3.055, 6.855], [5.973, 4.281, 4.825], [4.038, 5.723, 1.007], [4.003, 7.086, 2.942], [5.988, 8.414, 2.945], [5.969, 9.855, 1.044], [3.999, 5.684, 4.858], [4.005, 7.088, 6.844], [5.872, 8.577, 6.848], [5.97, 9.855, 4.832]]}}, "second_layer": {"material": "Ge", "cell": "four atoms", "unstrained_a_by_Vegards_law_A": 5.65, "mean_strain_in_plane_percent": 0.0, "strain_along_growth_axis_percent": -0.0, "mean_tensile_stress_in_plane_GPa": -0.1, "mean_bond_lengths_A": {"Ge–Ge": 2.447}, "band_gap_eV": {"HSE06": 0.812, "HSE06 with spin–orbit coupling": 0.716}, "HSE06_valleys_above_conduction_edge_eV": {"L": [-0.0, -0.0, 0.0, 0.0], "Γ": [0.09], "Δ": [0.24, 0.24, 0.24], "X": [0.44, 0.44, 0.44]}, "r2SCAN_splitting_of_top_two_valence_bands_eV": 0.0, "structure_before_relaxing": {"cell_A": [[3.995, 0.0, 0.0], [0.0, 5.65, 0.0], [0.0, 0.0, 3.995]], "symbols": ["Ge", "Ge", "Ge", "Ge"], "positions_A": [[0.0, 0.0, 0.999], [0.0, 1.412, 2.996], [1.998, 2.825, 2.996], [1.998, 4.238, 0.999]]}, "structure_after_relaxing": {"cell_A": [[3.995, 0.0, 0.0], [0.0, 5.65, 0.0], [0.0, 0.0, 3.995]], "symbols": ["Ge", "Ge", "Ge", "Ge"], "positions_A": [[0.0, 0.0, 0.999], [0.0, 1.412, 2.996], [1.998, 2.825, 2.996], [1.998, 4.238, 0.999]]}}, "superlattice_before_relaxing": {"cell_A": [[7.99, 0.0, 0.0], [0.0, 11.3, 0.0], [0.0, 0.0, 31.646]], "symbols": ["Ga", "P", "Ga", "As", "Ga", "Sb", "Ga", "P", "Ga", "P", "Ga", "P", "Ga", "Sb", "Ga", "P", "Ga", "P", "Ga", "P", "Ga", "Sb", "Ga", "P", "Ga", "P", "Ga", "P", "Ga", "P", "Ga", "P", "Ga", "P", "Ga", "As", "Ga", "Sb", "Ga", "P", "Ga", "P", "Ga", "P", "Ga", "Sb", "Ga", "P", "Ga", "P", "Ga", "P", "Ga", "Sb", "Ga", "P", "Ga", "P", "Ga", "P", "Ga", "P", "Ga", "P", "Ge", "Ge", "Ge", "Ge", "Ge", "Ge", "Ge", "Ge", "Ge", "Ge", "Ge", "Ge", "Ge", "Ge", "Ge", "Ge", "Ge", "Ge", "Ge", "Ge", "Ge", "Ge", "Ge", "Ge", "Ge", "Ge", "Ge", "Ge", "Ge", "Ge", "Ge", "Ge", "Ge", "Ge", "Ge", "Ge", "Ge", "Ge", "Ge", "Ge", "Ge", "Ge", "Ge", "Ge", "Ge", "Ge", "Ge", "Ge", "Ge", "Ge", "Ge", "Ge", "Ge", "Ge", "Ge", "Ge", "Ge", "Ge", "Ge", "Ge", "Ge", "Ge", "Ge", "Ge"], "positions_A": [[0.001, 11.184, 1.106], [7.983, 1.387, 2.947], [2.017, 2.739, 2.975], [2.018, 4.282, 1.048], [7.984, 11.175, 4.774], [7.981, 1.419, 6.85], [1.997, 3.02, 6.8], [2.018, 4.282, 4.812], [7.942, 5.603, 1.134], [7.982, 7.079, 2.947], [2.003, 8.404, 2.938], [2.022, 9.854, 1.045], [7.99, 5.569, 4.744], [7.986, 7.076, 6.848], [2.123, 8.566, 6.855], [2.022, 9.853, 4.833], [3.995, 11.213, 1.133], [4.001, 1.399, 2.947], [5.97, 2.779, 2.942], [5.968, 4.281, 1.053], [4.002, 11.202, 4.746], [4.003, 1.415, 6.849], [5.992, 3.055, 6.855], [5.973, 4.281, 4.825], [4.038, 5.723, 1.007], [4.003, 7.086, 2.942], [5.988, 8.414, 2.945], [5.969, 9.855, 1.044], [3.999, 5.684, 4.858], [4.005, 7.088, 6.844], [5.872, 8.577, 6.848], [5.97, 9.855, 4.832], [0.001, 11.184, 8.939], [7.983, 1.387, 10.779], [2.017, 2.739, 10.808], [2.018, 4.282, 8.88], [7.984, 11.175, 12.607], [7.981, 1.419, 14.683], [1.997, 3.02, 14.633], [2.018, 4.282, 12.645], [7.942, 5.603, 8.966], [7.982, 7.079, 10.78], [2.003, 8.404, 10.771], [2.022, 9.854, 8.878], [7.99, 5.569, 12.577], [7.986, 7.076, 14.681], [2.123, 8.566, 14.688], [2.022, 9.853, 12.665], [3.995, 11.213, 8.965], [4.001, 1.399, 10.779], [5.97, 2.779, 10.775], [5.968, 4.281, 8.885], [4.002, 11.202, 12.578], [4.003, 1.415, 14.681], [5.992, 3.055, 14.687], [5.973, 4.281, 12.658], [4.038, 5.723, 8.84], [4.003, 7.086, 10.775], [5.988, 8.414, 10.778], [5.969, 9.855, 8.877], [3.999, 5.684, 12.691], [4.005, 7.088, 14.676], [5.872, 8.577, 14.68], [5.97, 9.855, 12.664], [7.99, 0.0, 16.664], [7.99, 1.412, 18.662], [1.998, 2.825, 18.662], [1.998, 4.238, 16.664], [7.99, 0.0, 20.659], [7.99, 1.412, 22.657], [1.998, 2.825, 22.657], [1.998, 4.238, 20.659], [7.99, 0.0, 24.654], [7.99, 1.412, 26.652], [1.998, 2.825, 26.652], [1.998, 4.238, 24.654], [7.99, 0.0, 28.65], [7.99, 1.412, 30.647], [1.998, 2.825, 30.647], [1.998, 4.238, 28.65], [7.99, 5.65, 16.664], [7.99, 7.062, 18.662], [1.998, 8.475, 18.662], [1.998, 9.888, 16.664], [7.99, 5.65, 20.659], [7.99, 7.062, 22.657], [1.998, 8.475, 22.657], [1.998, 9.888, 20.659], [7.99, 5.65, 24.654], [7.99, 7.062, 26.652], [1.998, 8.475, 26.652], [1.998, 9.888, 24.654], [7.99, 5.65, 28.65], [7.99, 7.062, 30.647], [1.998, 8.475, 30.647], [1.998, 9.888, 28.65], [3.995, 0.0, 16.664], [3.995, 1.412, 18.662], [5.993, 2.825, 18.662], [5.993, 4.238, 16.664], [3.995, 0.0, 20.659], [3.995, 1.412, 22.657], [5.993, 2.825, 22.657], [5.993, 4.238, 20.659], [3.995, 0.0, 24.654], [3.995, 1.412, 26.652], [5.993, 2.825, 26.652], [5.993, 4.238, 24.654], [3.995, 0.0, 28.65], [3.995, 1.412, 30.647], [5.993, 2.825, 30.647], [5.993, 4.238, 28.65], [3.995, 5.65, 16.664], [3.995, 7.062, 18.662], [5.993, 8.475, 18.662], [5.993, 9.888, 16.664], [3.995, 5.65, 20.659], [3.995, 7.062, 22.657], [5.993, 8.475, 22.657], [5.993, 9.888, 20.659], [3.995, 5.65, 24.654], [3.995, 7.062, 26.652], [5.993, 8.475, 26.652], [5.993, 9.888, 24.654], [3.995, 5.65, 28.65], [3.995, 7.062, 30.647], [5.993, 8.475, 30.647], [5.993, 9.888, 28.65]]}, "superlattice_after_relaxing": {"cell_A": [[7.99, 0.0, 0.0], [0.0, 11.3, 0.0], [0.0, 0.0, 31.646]], "symbols": ["Ga", "P", "Ga", "As", "Ga", "Sb", "Ga", "P", "Ga", "P", "Ga", "P", "Ga", "Sb", "Ga", "P", "Ga", "P", "Ga", "P", "Ga", "Sb", "Ga", "P", "Ga", "P", "Ga", "P", "Ga", "P", "Ga", "P", "Ga", "P", "Ga", "As", "Ga", "Sb", "Ga", "P", "Ga", "P", "Ga", "P", "Ga", "Sb", "Ga", "P", "Ga", "P", "Ga", "P", "Ga", "Sb", "Ga", "P", "Ga", "P", "Ga", "P", "Ga", "P", "Ga", "P", "Ge", "Ge", "Ge", "Ge", "Ge", "Ge", "Ge", "Ge", "Ge", "Ge", "Ge", "Ge", "Ge", "Ge", "Ge", "Ge", "Ge", "Ge", "Ge", "Ge", "Ge", "Ge", "Ge", "Ge", "Ge", "Ge", "Ge", "Ge", "Ge", "Ge", "Ge", "Ge", "Ge", "Ge", "Ge", "Ge", "Ge", "Ge", "Ge", "Ge", "Ge", "Ge", "Ge", "Ge", "Ge", "Ge", "Ge", "Ge", "Ge", "Ge", "Ge", "Ge", "Ge", "Ge", "Ge", "Ge", "Ge", "Ge", "Ge", "Ge", "Ge", "Ge", "Ge", "Ge"], "positions_A": [[0.001, 11.217, 0.993], [7.985, 1.304, 2.926], [2.008, 2.646, 2.966], [1.993, 4.181, 1.041], [7.984, 11.08, 4.734], [7.981, 1.336, 6.806], [1.996, 2.941, 6.757], [2.021, 4.211, 4.779], [7.936, 5.585, 0.974], [7.982, 6.988, 2.871], [2.0, 8.327, 2.898], [1.996, 9.834, 1.035], [7.989, 5.495, 4.689], [7.987, 6.996, 6.802], [2.125, 8.484, 6.812], [2.024, 9.767, 4.792], [3.995, 11.206, 0.973], [4.002, 1.311, 2.882], [5.983, 2.683, 2.937], [5.995, 4.164, 1.046], [4.001, 11.118, 4.689], [4.002, 1.335, 6.797], [5.993, 2.975, 6.806], [5.971, 4.211, 4.79], [4.047, 5.579, 1.021], [4.003, 6.993, 2.926], [5.99, 8.335, 2.903], [5.995, 9.836, 1.032], [3.998, 5.617, 4.847], [4.005, 7.01, 6.826], [5.87, 8.494, 6.804], [5.967, 9.769, 4.789], [0.001, 11.105, 8.898], [7.982, 1.302, 10.745], [2.015, 2.65, 10.757], [2.017, 4.197, 8.837], [7.987, 11.08, 12.572], [7.991, 1.385, 14.618], [1.996, 3.015, 14.623], [2.017, 4.189, 12.584], [7.94, 5.52, 8.924], [7.982, 6.996, 10.746], [2.002, 8.322, 10.703], [2.021, 9.776, 8.822], [7.99, 5.472, 12.543], [7.991, 7.034, 14.629], [2.138, 8.521, 14.614], [2.019, 9.766, 12.584], [3.995, 11.132, 8.919], [4.002, 1.313, 10.747], [5.971, 2.691, 10.708], [5.968, 4.196, 8.831], [3.998, 11.106, 12.551], [3.993, 1.386, 14.63], [5.994, 3.012, 14.608], [5.973, 4.193, 12.569], [4.038, 5.634, 8.807], [4.002, 7.005, 10.734], [5.988, 8.334, 10.717], [5.97, 9.777, 8.825], [3.995, 5.58, 12.632], [3.993, 7.022, 14.592], [5.851, 8.517, 14.621], [5.97, 9.768, 12.598], [7.99, -0.046, 16.788], [7.99, 1.503, 18.686], [2.009, 2.922, 18.671], [2.019, 4.328, 16.659], [7.99, 0.106, 20.7], [7.99, 1.502, 22.702], [1.999, 2.912, 22.699], [1.993, 4.313, 20.69], [7.99, 0.084, 24.693], [7.992, 1.499, 26.685], [1.999, 2.916, 26.698], [1.999, 4.327, 24.695], [7.987, 0.092, 28.679], [7.984, 1.423, 30.717], [1.998, 2.829, 30.651], [1.998, 4.325, 28.704], [7.991, 5.67, 16.841], [7.99, 7.164, 18.753], [1.999, 8.563, 18.709], [2.031, 9.887, 16.659], [7.991, 5.731, 20.722], [7.99, 7.15, 22.708], [1.997, 8.564, 22.701], [1.994, 9.984, 20.703], [7.991, 5.737, 24.697], [7.992, 7.143, 26.689], [1.998, 8.558, 26.718], [1.999, 9.97, 24.712], [7.991, 5.748, 28.686], [7.979, 7.096, 30.715], [1.998, 8.514, 30.716], [1.998, 9.974, 28.726], [3.995, 0.013, 16.845], [3.995, 1.511, 18.749], [5.981, 2.923, 18.668], [5.971, 4.328, 16.651], [3.996, 0.088, 20.727], [3.996, 1.5, 22.714], [5.992, 2.913, 22.705], [5.998, 4.313, 20.691], [3.996, 0.085, 24.701], [3.994, 1.499, 26.687], [5.992, 2.912, 26.716], [5.992, 4.326, 24.708], [3.999, 0.091, 28.676], [4.001, 1.422, 30.709], [5.992, 2.864, 30.709], [5.993, 4.328, 28.726], [3.995, 5.785, 16.651], [3.995, 7.167, 18.682], [5.992, 8.563, 18.71], [5.959, 9.887, 16.661], [3.995, 5.72, 20.665], [3.996, 7.147, 22.669], [5.994, 8.564, 22.699], [5.997, 9.983, 20.702], [3.995, 5.741, 24.68], [3.994, 7.142, 26.688], [5.993, 8.553, 26.71], [5.992, 9.969, 24.708], [3.995, 5.748, 28.699], [4.007, 7.093, 30.744], [5.993, 8.535, 30.697], [5.992, 9.976, 28.705]]}, "run_times": ["r²SCAN+rVV10 relaxation of a strained layer in VASP, 2 runs (4 to 32 atoms): 65 to 4,944 s each on 16 vCPUs (AMD EPYC, Intel Xeon).", "r²SCAN and HSE06 levels of a strained layer in VASP, 2 runs (4 to 32 atoms): 246 to 2,560 s each on 16 vCPUs (AMD EPYC, Intel Xeon).", "r²SCAN levels of a strained layer, without and with spin–orbit coupling, in VASP, 2 runs (4 to 32 atoms): 62 to 883 s each on 16 vCPUs (AMD EPYC, Intel Xeon).", "r²SCAN relaxation of the superlattice in VASP (128 atoms): 3,753 s on 60 vCPUs (AMD EPYC)."]}